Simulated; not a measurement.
{"formula": "Na2Pb3PuSe6", "space_group": "C2/m", "property": "refractive index and optical absorption", "method": {"name": "r²SCAN+rVV10 by independent particles, moved to HSE06's gap, without excitons, local fields, phonons or spin–orbit coupling", "program": "dft", "known_error": "We have no test on magnets, and in our tests on 54 other crystals with direct gaps over 1.2 eV, it missed the refractive index measured below the gap by 3% on average."}, "notes": ["Spin–orbit coupling, which is left out, splits a partly filled f shell, and may change the gap and this spectrum markedly.", "The onsets share the error of HSE06's gap. We have no test on such magnets, and in our tests on four magnetic dioxides of actinides HSE06 missed the measured gap by 0.3 eV on average.", "The remaining notes are on the crystal's structure and ground state.", "A partly filled 5f shell has several states in r²SCAN, and a calculation can end in one that is up to 0.1 eV per atom above the lowest, with another gap and another ranking of the magnetic orders.", "r²SCAN puts the filled 5f levels of plutonium too high and the empty ones too low, so the real gap may be much wider than r²SCAN's.", "r²SCAN+rVV10 can choose the wrong magnetic order, or give one to a crystal that really has none."], "caution": "Some of these results are doubtful; see the notes after them.", "values": {"refractive_index_at_long_wavelengths": 3.13, "electronic_permittivity": 9.81, "refractive_index_at_589_nm": 3.0, "refractive_index_at_589_nm_by_polarisation": {"at 48° from c": 2.93, "along b": 3.01, "at 29° from a": 3.08}, "birefringence_at_long_wavelengths": 0.277, "birefringence_at_589_nm": 0.151, "abbe_number": null, "onset_of_direct_absorption_at_1_per_μm_eV": 1.06, "onset_above_band_gap_eV": 0.24, "onset_of_direct_absorption_at_10_per_μm_eV": 1.55, "direct_absorption_at_589_nm_per_μm": 11, "efficiency_of_an_ideal_solar_cell_0.5_μm_thick_by_direct_absorption_percent": 22.4}, "structure": {"cell": {"a": 7.385, "b": 12.647, "c": 7.392, "beta": 108.83}, "sites": [["Na", "4g", 0, 0.167, 0], ["Pb", "2c", 0, 0, 0.5], ["Pb", "4h", 0, 0.3343, 0.5], ["Pu", "2b", 0, 0.5, 0], ["Se", "4i", 0.2637, 0, 0.2442], ["Se", "8j", 0.2366, 0.3429, 0.231]], "relaxed_in": "r²SCAN+rVV10", "starting_structure": "a calculated one from the Alexandria database"}, "ground_state": {"method": "r²SCAN+rVV10", "program": "dft", "energy_above_hull_meV_per_atom": 8, "magnetic_order": "antiferromagnetic"}, "notes_on_the_results": {"notes": ["Every transition is moved up by 0.51 eV, which makes the least direct gap 1.00 eV, as in HSE06. The band gap in HSE06 is 0.82 eV, and without phonons nothing is absorbed between the two.", "The transition across r²SCAN+rVV10's least direct gap is forbidden or nearly so: its Kane energy 2|p|²/m is under 0.01 eV. The first transition at that point whose mean Kane energy is 1 eV or more lies 2.53 eV higher.", "The polarisations' onsets lie close together: their spread, from where one reaches 1 per μm to where all do, is 0.04 eV.", "Up to 8 eV, the mean ε₂, smoothed by 0.1 eV, has peaks of 4.2 at 1.8 eV and 17 at 4.5 eV.", "Light of 589 nm lies above the direct gap, so the index there is the real part of a complex one, which we haven't tested and which can change fast with the wavelength. The mean index doesn't rise from 656 nm to 486, where it is 3.09 and 3.04, so it has no Abbe number.", "Sunlight (AM1.5G) offers 53.5 mA/cm² above the band gap of 0.82 eV, of which a film 500 nm thick on a mirror, with no reflection at its front, absorbs 46.1 by direct transitions. With only the radiative loss of a perfect absorber with that gap, a film's efficiency would be 22.4%. That is as uncertain as the absorption near the edge.", "The shift exceeds the gap that it corrects, so the strength of the absorption near the edge is uncertain. Where that absorption is strong, the index is uncertain too, even at long wavelengths. In a magnet one shift for all transitions is crude, and those within an ion's own shell, which colour many such crystals, are missing. With Pb and Pu, spin–orbit coupling could lower the edge by anything from almost nothing to about 1.2 eV, and no value from this spectrum is corrected for that. If p, d or f levels of Pb and Pu form a band edge, spin–orbit coupling mixes them, which can brighten a weak or forbidden transition, though not one that parity forbids. r²SCAN+rVV10 misplaces the f levels of Pu, so the transitions from or to them are unreliable.", "The remaining notes are on the crystal's structure and ground state.", "The ground state's moments on plutonium are the spins alone, without the orbital moments that spin–orbit coupling brings. The real moments on plutonium, and their order, may be quite different, or they may vanish."]}, "run_times": {"this_property": ["HSE06 single point with band energies, 2 runs (24 atoms, 12 k-points, bands at 6 k-points, spin-polarised): 23 to 42 min each on 32 vCPUs (Intel Xeon).", "PBEsol+U single point, 2 runs (24 atoms, 4 k-points, spin-polarised): 45 s to 1.9 min each on 4 vCPUs (Intel Xeon).", "PBEsol+U search for the lowest filling of the orbitals (24 atoms, 4 k-points, spin-polarised, light settings): 7.0 min on 4 vCPUs (Intel Xeon).", "r²SCAN+rVV10 single point with independent-particle optics, 2 runs (24 atoms, 75 k-points, spin-polarised): 76 s (1 k-point for the optics, 55 empty bands) and 63 min (141 empty bands, k·p interpolation between the k-points) on 16 vCPUs.", "Together these used 52 vCPU-hours."]}}